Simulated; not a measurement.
{"formula": "Sn2OF2", "space_group": "C2/m", "property": "refractive index and optical absorption", "method": {"name": "r²SCAN+rVV10 by independent particles, moved to HSE06's gap, without excitons, local fields, phonons or spin–orbit coupling", "program": "dft", "known_error": "In our tests on 54 crystals with direct gaps over 1.2 eV, it missed the refractive index measured below the gap by 3% on average, while Abbe numbers were about a quarter too high, and absorption near the edge was often only half the measured."}, "notes": ["Local fields would lower the index and the absorption most for light polarised perpendicular to its chains.", "The onsets share the error of HSE06's gap. In our tests on 31 oxides and halides of Zn, Cd, Ga, In, Ge, Sn or Sb, HSE06's gap was nearly always narrower than the measured one, by 0.55 eV on average.", "Coordinates of k are in the reciprocal axes of the conventional cell.", "The remaining notes are on the crystal's structure and ground state.", "The gap in r²SCAN+rVV10 is typically 20 to 30% too narrow, by our tests."], "caution": "The crystal's structure or ground state is in some doubt; see the notes after the results.", "structure": {"cell": {"a": 9.216, "b": 7.872, "c": 5.013, "beta": 97.35}, "sites": [["Sn", "4g", 0, 0.2083, 0], ["Sn", "4i", 0.2881, 0, 0.486], ["O", "4i", 0.1071, 0, 0.1987], ["F", "8j", 0.1768, 0.1816, 0.7046]], "relaxed_in": "r²SCAN+rVV10", "starting_structure": "a measured one from the Crystallography Open Database"}, "values": {"refractive_index_at_long_wavelengths": 2.12, "electronic_permittivity": 4.48, "refractive_index_at_589_nm": 2.24, "refractive_index_at_589_nm_by_polarisation": {"at 22° from a": 2.13, "along b": 2.19, "at 29° from c": 2.39}, "birefringence_at_long_wavelengths": 0.187, "birefringence_at_589_nm": 0.26, "abbe_number": 11, "onset_of_direct_absorption_at_1_per_μm_eV": 3.28, "onset_above_band_gap_eV": 0.15, "onset_of_direct_absorption_at_10_per_μm_eV": 3.81, "direct_absorption_at_589_nm_per_μm": 0, "efficiency_of_an_ideal_solar_cell_0.5_μm_thick_by_direct_absorption_percent": 2.3}, "ground_state": {"method": "r²SCAN+rVV10", "program": "dft", "energy_above_hull_meV_per_atom": 12, "magnetic_order": "none"}, "notes_on_the_results": {"notes": ["Every transition is moved up by 0.51 eV, which makes the least direct gap 3.28 eV, as in HSE06. The band gap in HSE06 is 3.12 eV, and without phonons nothing is absorbed between the two.", "The transition across r²SCAN+rVV10's least direct gap, at a point near k = (0, 0.17, 0), is allowed: its Kane energy 2|p|²/m is 2.7 eV, as a mean over polarisations.", "Some polarisation reaches 1 per μm at 3.28 eV, and at 3.76 eV all of them do, a spread of 0.48 eV.", "Up to 10 eV, the mean ε₂, smoothed, has peaks of 9.1 at 4.6 eV and 3.2 at 7.3 eV.", "Sunlight (AM1.5G) offers 1.3 mA/cm² above the band gap of 3.12 eV, of which a film 500 nm thick on a mirror, with no reflection at its front, absorbs 0.9. With only the radiative loss of a perfect absorber with that gap, a film's efficiency would be 2.3%.", "The remaining notes are on the crystal's structure and ground state.", "Learned potentials relaxed some other structures of this formula and put them higher, and DFT didn't calculate them, so one may still be lower."]}, "run_times": {"this_property": ["HSE06 single point with band energies (10 atoms, 54 k-points, bands at 4 k-points): 37 s on 16 vCPUs (AMD EPYC).", "r²SCAN+rVV10 single point with independent-particle optics, 2 runs (10 atoms, 90 k-points): 16 s (1 k-point for the optics, 18 empty bands) and 5.8 min (37 empty bands) on 4 vCPUs (AMD EPYC).", "Together these used 34 vCPU-minutes."]}}